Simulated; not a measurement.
{"material": "amorphous Ta₀.₇Al₀.₃O₁.₈₉N₀.₂₁ on 4H-SiC", "family": "amorphous insulators on GaN and silicon carbide", "design": {"channel": "4H-SiC", "host": "Ta", "guest": "Al", "share": 0.3, "nitrogen": 0.1}, "what": "one periodic stack of amorphous Ta₀.₇Al₀.₃O₁.₈₉N₀.₂₁ and 4H-SiC(0001), with two interfaces", "formula": "Al9Ta21C120H24N8O66Si120", "method": "Quenched from the melt with the learned potential PET-MAD, and partly relaxed in r²SCAN with the channel's inner planes held. The barriers use this stack's line-up, HSE06 edges for the channel, and dielectric-dependent PBE0 edges for the vibrating glass. The channel is two mirrored halves, whose backs are capped with hydrogen and face each other across a gap.", "check_against_measurements": {"summary": "Barriers for holes were compared with 18 photoemission values from three groups, mostly of simple oxides on GaN. A change of insulator within one group's values was 0.63 eV off, against 1.03 eV for predicting no change, but among the metal oxides alone it was hardly better than predicting no change. Barriers for electrons failed the same check (1.6 eV off, no better than no change), and oxynitrides, the interface's own dipole and the other properties are unchecked.", "properties": {"barrier for holes": {"bar": "missed, with an error in a change of 0.63 eV, where 0.5 was allowed and predicting no change gives 1.03", "least_change_taken_as_resolved": "0.65 eV"}}, "failed": {"barrier for electrons": "an error in a change of 1.63 eV, against a bar of 0.50 and 1.60 for predicting no change"}}, "known_limit": "Against 12 measured cases on GaN and SiC, ten of this method's conduction edges were within about 0.8 eV, as often high as low. MgO's was about 3 eV too low, and that of an oxide of Al and Ti 1.5 eV too high. So a change in the barrier for electrons between insulators was no better than predicting none.", "caveats": ["By our own rule, a cell is partly crystallised if its cations' strongest Bragg peak is over half a perfect crystal's. Glassy ones have 0.15 to 0.4 of it, and some lie between.", "The hybrid's gaps of these glasses can miss those of real films by about 2 eV either way. Silica's is 9.9 eV against a measured 8.9 (Afanas'ev and Stesmans, 2000), and MgO's barriers on GaN are 2.3 eV for holes and 0.1 for electrons, against a measured 1.2 and 2.8 (Supardan and colleagues, 2019)."], "quench_ps": 13.8, "partly_crystallised": false, "strongest_bragg_peak_of_the_cations": 0.292, "barriers_ev": {"electrons": 0.416, "holes": 1.709}, "r2scan_gap_at_one_k_point_ev": 2.514, "largest_force_left_ev_angstrom": 0.097, "structure_from_learned_potential": {"lattice_angstrom": [[9.228, 5.328, 0.0], [-9.228, 5.328, 0.0], [0.0, 0.0, 44.429]], "sites_fractional": [["Si", 0.0024, 0.499, 0.6162], ["Si", 0.1691, 0.8357, 0.6163], ["Si", 0.9971, 0.0013, 0.6194], ["Si", 0.1709, 0.3353, 0.6192], ["Si", 0.3308, 0.667, 0.6168], ["Si", 0.3378, 0.1758, 0.6187], ["Si", 0.505, 0.5056, 0.6163], ["Si", 0.6696, 0.832, 0.6167], ["Si", 0.5021, 0.0016, 0.6163], ["Si", 0.6695, 0.332, 0.6162], ["Si", 0.8356, 0.668, 0.6138], ["Si", 0.8334, 0.1644, 0.6155], ["C", 0.1664, 0.6678, 0.6019], ["C", 0.3366, 0.006, 0.6038], ["C", 0.1675, 0.1675, 0.6047], ["C", 0.3352, 0.5016, 0.6033], ["C", 0.5007, 0.8334, 0.6037], ["C", 0.504, 0.3372, 0.6031], ["C", 0.668, 0.6679, 0.6012], ["C", 0.8334, 0.9985, 0.6021], ["C", 0.667, 0.1661, 0.6016], ["C", 0.8353, 0.499, 0.6025], ["C", 0.0031, 0.8376, 0.6031], ["C", 0.0034, 0.3325, 0.6031], ["Si", 0.1664, 0.6666, 0.5599], ["Si", 0.334, 0.0018, 0.5606], ["Si", 0.1664, 0.1667, 0.5612], ["Si", 0.3332, 0.5, 0.5605], ["Si", 0.5003, 0.8335, 0.5604], ["Si", 0.5004, 0.3337, 0.5603], ["Si", 0.6664, 0.6669, 0.5594], ["Si", 0.8335, 0.9995, 0.5601], ["Si", 0.6663, 0.1662, 0.5597], ["Si", 0.8336, 0.4993, 0.5599], ["Si", 0.0009, 0.8349, 0.5604], ["Si", 0.0012, 0.333, 0.5604], ["C", 0.1667, 0.5, 0.5461], ["C", 0.3333, 0.8333, 0.5461], ["C", 0.1667, 1.0, 0.5461], ["C", 0.3333, 0.3333, 0.5461], ["C", 0.5, 0.6667, 0.5461], ["C", 0.5, 0.1667, 0.5461], ["C", 0.6667, 0.5, 0.5461], ["C", 0.8333, 0.8333, 0.5461], ["C", 0.6667, 1.0, 0.5461], ["C", 0.8333, 0.3333, 0.5461], ["C", 0.0, 0.6667, 0.5461], ["C", 0.0, 0.1667, 0.5461], ["Si", 0.1667, 0.5, 0.5035], ["Si", 0.3333, 0.8333, 0.5035], ["Si", 0.1667, 1.0, 0.5035], ["Si", 0.3333, 0.3333, 0.5035], ["Si", 0.5, 0.6667, 0.5035], ["Si", 0.5, 0.1667, 0.5035], ["Si", 0.6667, 0.5, 0.5035], ["Si", 0.8333, 0.8333, 0.5035], ["Si", 0.6667, 1.0, 0.5035], ["Si", 0.8333, 0.3333, 0.5035], ["Si", 0.0, 0.6667, 0.5035], ["Si", 0.0, 0.1667, 0.5035], ["C", 0.1667, 0.6667, 0.4893], ["C", 0.3333, 0.0, 0.4893], ["C", 0.1667, 0.1667, 0.4893], ["C", 0.3333, 0.5, 0.4893], ["C", 0.5, 0.8333, 0.4893], ["C", 0.5, 0.3333, 0.4893], ["C", 0.6667, 0.6667, 0.4893], ["C", 0.8333, 0.0, 0.4893], ["C", 0.6667, 0.1667, 0.4893], ["C", 0.8333, 0.5, 0.4893], ["C", 0.0, 0.8333, 0.4893], ["C", 0.0, 0.3333, 0.4893], ["Si", 0.1667, 0.6667, 0.4468], ["Si", 0.3333, 0.0, 0.4468], ["Si", 0.1667, 0.1667, 0.4468], ["Si", 0.3333, 0.5, 0.4468], ["Si", 0.5, 0.8333, 0.4468], ["Si", 0.5, 0.3333, 0.4468], ["Si", 0.6667, 0.6667, 0.4468], ["Si", 0.8333, 0.0, 0.4468], ["Si", 0.6667, 0.1667, 0.4468], ["Si", 0.8333, 0.5, 0.4468], ["Si", 0.0, 0.8333, 0.4468], ["Si", 0.0, 0.3333, 0.4468], ["C", 1.0, 0.5, 0.4327], ["C", 0.1667, 0.8333, 0.4327], ["C", 0.0, 0.0, 0.4327], ["C", 0.1667, 0.3333, 0.4327], ["C", 0.3333, 0.6667, 0.4327], ["C", 0.3333, 0.1667, 0.4327], ["C", 0.5, 0.5, 0.4327], ["C", 0.6667, 0.8333, 0.4327], ["C", 0.5, 1.0, 0.4327], ["C", 0.6667, 0.3333, 0.4327], ["C", 0.8333, 0.6667, 0.4327], ["C", 0.8333, 0.1667, 0.4327], ["Si", 1.0, 0.5, 0.3901], ["Si", 0.1667, 0.8333, 0.3901], ["Si", 0.0, 0.0, 0.3901], ["Si", 0.1667, 0.3333, 0.3901], ["Si", 0.3333, 0.6667, 0.3901], ["Si", 0.3333, 0.1667, 0.3901], ["Si", 0.5, 0.5, 0.3901], ["Si", 0.6667, 0.8333, 0.3901], ["Si", 0.5, 1.0, 0.3901], ["Si", 0.6667, 0.3333, 0.3901], ["Si", 0.8333, 0.6667, 0.3901], ["Si", 0.8333, 0.1667, 0.3901], ["C", 0.1667, 0.6667, 0.3759], ["C", 0.3333, 0.0, 0.3759], ["C", 0.1667, 0.1667, 0.3759], ["C", 0.3333, 0.5, 0.3759], ["C", 0.5, 0.8333, 0.3759], ["C", 0.5, 0.3333, 0.3759], ["C", 0.6667, 0.6667, 0.3759], ["C", 0.8333, 0.0, 0.3759], ["C", 0.6667, 0.1667, 0.3759], ["C", 0.8333, 0.5, 0.3759], ["C", 0.0, 0.8333, 0.3759], ["C", 0.0, 0.3333, 0.3759], ["H", 0.1667, 0.6667, 0.3518], ["H", 0.3333, 0.0, 0.3518], ["H", 0.1667, 0.1667, 0.3518], ["H", 0.3333, 0.5, 0.3518], ["H", 0.5, 0.8333, 0.3518], ["H", 0.5, 0.3333, 0.3518], ["H", 0.6667, 0.6667, 0.3518], ["H", 0.8333, 0.0, 0.3518], ["H", 0.6667, 0.1667, 0.3518], ["H", 0.8333, 0.5, 0.3518], ["H", 0.0, 0.8333, 0.3518], ["H", 0.0, 0.3333, 0.3518], ["Si", 0.0047, 0.4986, 0.9985], ["Si", 0.1699, 0.8391, 0.9982], ["Si", 0.0, 0.9998, 0.0004], ["Si", 0.1679, 0.3327, 0.9997], ["Si", 0.3339, 0.6666, 0.0001], ["Si", 0.3337, 0.1691, 0.0003], ["Si", 0.5, 0.5005, 0.0009], ["Si", 0.665, 0.8318, 0.0003], ["Si", 0.5042, 0.0073, 0.9977], ["Si", 0.6695, 0.3374, 0.003], ["Si", 0.8319, 0.6622, 0.9988], ["Si", 0.834, 0.165, 0.0003], ["C", 0.1681, 0.6699, 0.0128], ["C", 0.3367, 0.0029, 0.0133], ["C", 0.1665, 0.1665, 0.0146], ["C", 0.3333, 0.5003, 0.0148], ["C", 0.5, 0.8364, 0.0129], ["C", 0.5002, 0.3345, 0.0149], ["C", 0.6676, 0.6671, 0.0141], ["C", 0.8324, 0.999, 0.0142], ["C", 0.6697, 0.1683, 0.0145], ["C", 0.8389, 0.5018, 0.0145], ["C", 0.9997, 0.8318, 0.0131], ["C", 0.0002, 0.3307, 0.0139], ["Si", 0.1667, 0.6675, 0.056], ["Si", 0.334, 0.0002, 0.0561], ["Si", 0.1666, 0.1667, 0.0568], ["Si", 0.3331, 0.5, 0.0568], ["Si", 0.4996, 0.834, 0.0561], ["Si", 0.4995, 0.3334, 0.0571], ["Si", 0.667, 0.6669, 0.0566], ["Si", 0.8333, 1.0, 0.0568], ["Si", 0.6672, 0.1665, 0.0569], ["Si", 0.8352, 0.5009, 0.0567], ["Si", 1.0, 0.8327, 0.0561], ["Si", 0.9998, 0.3328, 0.0564], ["C", 0.1667, 0.5, 0.0707], ["C", 0.3333, 0.8333, 0.0707], ["C", 0.1667, 1.0, 0.0707], ["C", 0.3333, 0.3333, 0.0707], ["C", 0.5, 0.6667, 0.0707], ["C", 0.5, 0.1667, 0.0707], ["C", 0.6667, 0.5, 0.0707], ["C", 0.8333, 0.8333, 0.0707], ["C", 0.6667, 1.0, 0.0707], ["C", 0.8333, 0.3333, 0.0707], ["C", 0.0, 0.6667, 0.0707], ["C", 0.0, 0.1667, 0.0707], ["Si", 0.1667, 0.5, 0.1133], ["Si", 0.3333, 0.8333, 0.1133], ["Si", 0.1667, 1.0, 0.1133], ["Si", 0.3333, 0.3333, 0.1133], ["Si", 0.5, 0.6667, 0.1133], ["Si", 0.5, 0.1667, 0.1133], ["Si", 0.6667, 0.5, 0.1133], ["Si", 0.8333, 0.8333, 0.1133], ["Si", 0.6667, 1.0, 0.1133], ["Si", 0.8333, 0.3333, 0.1133], ["Si", 0.0, 0.6667, 0.1133], ["Si", 0.0, 0.1667, 0.1133], ["C", 0.1667, 0.6667, 0.1275], ["C", 0.3333, 0.0, 0.1275], ["C", 0.1667, 0.1667, 0.1275], ["C", 0.3333, 0.5, 0.1275], ["C", 0.5, 0.8333, 0.1275], ["C", 0.5, 0.3333, 0.1275], ["C", 0.6667, 0.6667, 0.1275], ["C", 0.8333, 0.0, 0.1275], ["C", 0.6667, 0.1667, 0.1275], ["C", 0.8333, 0.5, 0.1275], ["C", 0.0, 0.8333, 0.1275], ["C", 0.0, 0.3333, 0.1275], ["Si", 0.1667, 0.6667, 0.17], ["Si", 0.3333, 0.0, 0.17], ["Si", 0.1667, 0.1667, 0.17], ["Si", 0.3333, 0.5, 0.17], ["Si", 0.5, 0.8333, 0.17], ["Si", 0.5, 0.3333, 0.17], ["Si", 0.6667, 0.6667, 0.17], ["Si", 0.8333, 0.0, 0.17], ["Si", 0.6667, 0.1667, 0.17], ["Si", 0.8333, 0.5, 0.17], ["Si", 0.0, 0.8333, 0.17], ["Si", 0.0, 0.3333, 0.17], ["C", 1.0, 0.5, 0.1841], ["C", 0.1667, 0.8333, 0.1841], ["C", 0.0, 0.0, 0.1841], ["C", 0.1667, 0.3333, 0.1841], ["C", 0.3333, 0.6667, 0.1841], ["C", 0.3333, 0.1667, 0.1841], ["C", 0.5, 0.5, 0.1841], ["C", 0.6667, 0.8333, 0.1841], ["C", 0.5, 1.0, 0.1841], ["C", 0.6667, 0.3333, 0.1841], ["C", 0.8333, 0.6667, 0.1841], ["C", 0.8333, 0.1667, 0.1841], ["Si", 1.0, 0.5, 0.2267], ["Si", 0.1667, 0.8333, 0.2267], ["Si", 0.0, 0.0, 0.2267], ["Si", 0.1667, 0.3333, 0.2267], ["Si", 0.3333, 0.6667, 0.2267], ["Si", 0.3333, 0.1667, 0.2267], ["Si", 0.5, 0.5, 0.2267], ["Si", 0.6667, 0.8333, 0.2267], ["Si", 0.5, 1.0, 0.2267], ["Si", 0.6667, 0.3333, 0.2267], ["Si", 0.8333, 0.6667, 0.2267], ["Si", 0.8333, 0.1667, 0.2267], ["C", 0.1667, 0.6667, 0.2409], ["C", 0.3333, 0.0, 0.2409], ["C", 0.1667, 0.1667, 0.2409], ["C", 0.3333, 0.5, 0.2409], ["C", 0.5, 0.8333, 0.2409], ["C", 0.5, 0.3333, 0.2409], ["C", 0.6667, 0.6667, 0.2409], ["C", 0.8333, 0.0, 0.2409], ["C", 0.6667, 0.1667, 0.2409], ["C", 0.8333, 0.5, 0.2409], ["C", 0.0, 0.8333, 0.2409], ["C", 0.0, 0.3333, 0.2409], ["H", 0.1667, 0.6667, 0.265], ["H", 0.3333, 0.0, 0.265], ["H", 0.1667, 0.1667, 0.265], ["H", 0.3333, 0.5, 0.265], ["H", 0.5, 0.8333, 0.265], ["H", 0.5, 0.3333, 0.265], ["H", 0.6667, 0.6667, 0.265], ["H", 0.8333, 0.0, 0.265], ["H", 0.6667, 0.1667, 0.265], ["H", 0.8333, 0.5, 0.265], ["H", 0.0, 0.8333, 0.265], ["H", 0.0, 0.3333, 0.265], ["Ta", 0.8716, 0.2362, 0.8409], ["O", 0.8257, 0.6655, 0.6501], ["O", 0.0389, 0.2845, 0.7681], ["O", 0.9752, 0.0007, 0.6556], ["O", 0.2464, 0.1315, 0.8494], ["Ta", 0.7048, 0.6447, 0.6822], ["O", 0.0005, 0.1805, 0.8235], ["O", 0.179, 0.8699, 0.9616], ["O", 0.4473, 0.414, 0.8183], ["O", 0.1944, 0.9054, 0.7599], ["Ta", 0.1402, 0.0033, 0.937], ["O", 0.2048, 0.8915, 0.8197], ["O", 0.4877, 0.1185, 0.7596], ["O", 0.5809, 0.389, 0.7643], ["Ta", 0.777, 0.834, 0.7567], ["O", 0.6543, 0.6471, 0.9162], ["O", 0.1668, 0.6554, 0.7016], ["O", 0.4343, 0.9019, 0.7986], ["O", 0.2905, 0.7127, 0.7578], ["N", 0.9381, 0.0375, 0.7459], ["O", 0.5541, 0.4751, 0.7051], ["O", 0.4594, 0.8006, 0.7017], ["Ta", 0.4851, 0.653, 0.9318], ["O", 0.1764, 0.3422, 0.963], ["O", 0.6652, 0.7379, 0.7969], ["O", 0.8149, 0.1439, 0.9612], ["Ta", 0.3097, 0.8204, 0.6825], ["Al", 0.8243, 0.9843, 0.9456], ["Ta", 0.9007, 0.5073, 0.8052], ["Ta", 0.9298, 0.4584, 0.8904], ["O", 0.8707, 0.4721, 0.7593], ["Ta", 0.7001, 0.4864, 0.9305], ["O", 0.5286, 0.0388, 0.9614], ["Ta", 0.1272, 0.4696, 0.6832], ["O", 0.9173, 0.9157, 0.7948], ["O", 0.9611, 0.8258, 0.8502], ["Al", 0.3472, 0.328, 0.9353], ["N", 0.8148, 0.1457, 0.6536], ["Al", 0.8178, 0.9747, 0.6757], ["O", 0.7565, 0.0605, 0.7046], ["Al", 0.2831, 0.7347, 0.8965], ["O", 0.5028, 0.0039, 0.655], ["O", 0.3137, 0.6695, 0.6534], ["Al", 0.1749, 0.4922, 0.9415], ["O", 0.321, 0.175, 0.9636], ["Al", 0.3613, 0.2235, 0.8193], ["N", 0.1236, 0.5655, 0.906], ["Ta", 0.0485, 0.1267, 0.7856], ["Ta", 0.6741, 0.1593, 0.6767], ["O", 0.688, 0.0721, 0.8343], ["N", 0.8401, 0.5834, 0.8972], ["O", 0.6706, 0.31, 0.6531], ["O", 0.455, 0.7816, 0.9081], ["Al", 0.6827, 0.195, 0.947], ["Ta", 0.8287, 0.7718, 0.8899], ["O", 0.9903, 0.3379, 0.7096], ["Ta", 0.4058, 0.6724, 0.7361], ["O", 0.0245, 0.4884, 0.9627], ["O", 0.7116, 0.7468, 0.8572], ["Al", 0.8124, 0.7731, 0.8236], ["Ta", 0.3216, 0.0735, 0.7409], ["O", 0.8245, 0.5848, 0.7017], ["O", 0.3536, 0.2156, 0.6555], ["O", 0.2185, 0.1706, 0.9147], ["O", 0.4322, 0.5413, 0.763], ["O", 0.3332, 0.6532, 0.963], ["O", 0.7817, 0.5921, 0.8111], ["O", 0.7519, 0.6506, 0.752], ["O", 0.5178, 0.5177, 0.6539], ["O", 0.8965, 0.2507, 0.8824], ["N", 0.1941, 0.3548, 0.6586], ["O", 0.8003, 0.297, 0.804], ["N", 0.3316, 0.4841, 0.9187], ["O", 0.3464, 0.9885, 0.7057], ["O", 0.7584, 0.3272, 0.9178], ["O", 0.09, 0.637, 0.7982], ["N", 0.9914, 0.0022, 0.9617], ["O", 0.6993, 0.2772, 0.713], ["O", 0.0514, 0.8863, 0.9022], ["Ta", 0.5654, 0.5292, 0.7879], ["O", 0.0102, 0.488, 0.6529], ["O", 0.2971, 0.2203, 0.7167], ["Ta", 0.3568, 0.3542, 0.6845], ["O", 0.3078, 0.5003, 0.7069], ["O", 0.8232, 0.9299, 0.9089], ["O", 0.8138, 0.6339, 0.9627], ["Al", 0.2428, 0.8069, 0.7874], ["Ta", 0.5834, 0.0877, 0.7987], ["O", 0.6733, 0.3376, 0.9662], ["O", 0.724, 0.1038, 0.766], ["O", 0.6666, 0.8367, 0.963], ["Ta", 0.1686, 0.9346, 0.8566], ["O", 0.6801, 0.8214, 0.6538], ["O", 0.5148, 0.3562, 0.9188], ["O", 0.6001, 0.8164, 0.7482], ["N", 0.9347, 0.4553, 0.8467], ["O", 0.7814, 0.8216, 0.7044], ["Ta", 0.8775, 0.1798, 0.7394], ["O", 0.1882, 0.84, 0.6527], ["Ta", 0.7278, 0.449, 0.7334], ["O", 0.243, 0.168, 0.7848], ["O", 0.5, 0.1836, 0.8174], ["O", 0.4987, 0.4981, 0.9642], ["O", 0.2798, 0.8752, 0.8791]]}, "structure_after_r2scan": {"lattice_angstrom": [[9.228, 5.328, 0.0], [-9.228, 5.328, 0.0], [0.0, 0.0, 44.429]], "sites_fractional": [["Si", 0.001, 0.4982, 0.616], ["Si", 0.1665, 0.834, 0.6161], ["Si", 0.9956, 0.9999, 0.6194], ["Si", 0.1696, 0.3341, 0.6191], ["Si", 0.3293, 0.6661, 0.6171], ["Si", 0.3358, 0.1741, 0.6185], ["Si", 0.5036, 0.5044, 0.6162], ["Si", 0.668, 0.8308, 0.6167], ["Si", 0.4994, 0.9998, 0.6164], ["Si", 0.6681, 0.3305, 0.6163], ["Si", 0.8338, 0.6666, 0.6141], ["Si", 0.8314, 0.1629, 0.6154], ["C", 0.1652, 0.6667, 0.6019], ["C", 0.3346, 0.0045, 0.6038], ["C", 0.166, 0.1661, 0.6046], ["C", 0.3342, 0.5012, 0.6034], ["C", 0.4994, 0.8325, 0.6039], ["C", 0.5029, 0.3359, 0.6032], ["C", 0.6669, 0.6668, 0.6013], ["C", 0.8322, 0.9975, 0.602], ["C", 0.6649, 0.1647, 0.6016], ["C", 0.834, 0.4981, 0.6026], ["C", 0.001, 0.836, 0.6032], ["C", 0.0017, 0.3315, 0.6031], ["Si", 0.1662, 0.6664, 0.5599], ["Si", 0.3337, 0.0015, 0.5606], ["Si", 0.1661, 0.1664, 0.5612], ["Si", 0.3331, 0.5, 0.5606], ["Si", 0.5, 0.8332, 0.5605], ["Si", 0.5004, 0.3336, 0.5604], ["Si", 0.6662, 0.6667, 0.5595], ["Si", 0.8333, 0.9993, 0.5601], ["Si", 0.6659, 0.1659, 0.5597], ["Si", 0.8334, 0.4992, 0.56], ["Si", 0.0004, 0.8346, 0.5604], ["Si", 0.0009, 0.3327, 0.5604], ["C", 0.1667, 0.5, 0.5461], ["C", 0.3333, 0.8333, 0.5461], ["C", 0.1667, 1.0, 0.5461], ["C", 0.3333, 0.3333, 0.5461], ["C", 0.5, 0.6667, 0.5461], ["C", 0.5, 0.1667, 0.5461], ["C", 0.6667, 0.5, 0.5461], ["C", 0.8333, 0.8333, 0.5461], ["C", 0.6667, 1.0, 0.5461], ["C", 0.8333, 0.3333, 0.5461], ["C", 0.0, 0.6667, 0.5461], ["C", 0.0, 0.1667, 0.5461], ["Si", 0.1667, 0.5, 0.5035], ["Si", 0.3333, 0.8333, 0.5035], ["Si", 0.1667, 1.0, 0.5035], ["Si", 0.3333, 0.3333, 0.5035], ["Si", 0.5, 0.6667, 0.5035], ["Si", 0.5, 0.1667, 0.5035], ["Si", 0.6667, 0.5, 0.5035], ["Si", 0.8333, 0.8333, 0.5035], ["Si", 0.6667, 1.0, 0.5035], ["Si", 0.8333, 0.3333, 0.5035], ["Si", 0.0, 0.6667, 0.5035], ["Si", 0.0, 0.1667, 0.5035], ["C", 0.1667, 0.6667, 0.4893], ["C", 0.3333, 0.0, 0.4893], ["C", 0.1667, 0.1667, 0.4893], ["C", 0.3333, 0.5, 0.4893], ["C", 0.5, 0.8333, 0.4893], ["C", 0.5, 0.3333, 0.4893], ["C", 0.6667, 0.6667, 0.4893], ["C", 0.8333, 0.0, 0.4893], ["C", 0.6667, 0.1667, 0.4893], ["C", 0.8333, 0.5, 0.4893], ["C", 0.0, 0.8333, 0.4893], ["C", 0.0, 0.3333, 0.4893], ["Si", 0.1667, 0.6667, 0.4468], ["Si", 0.3333, 0.0, 0.4468], ["Si", 0.1667, 0.1667, 0.4468], ["Si", 0.3333, 0.5, 0.4468], ["Si", 0.5, 0.8333, 0.4468], ["Si", 0.5, 0.3333, 0.4468], ["Si", 0.6667, 0.6667, 0.4468], ["Si", 0.8333, 0.0, 0.4468], ["Si", 0.6667, 0.1667, 0.4468], ["Si", 0.8333, 0.5, 0.4468], ["Si", 0.0, 0.8333, 0.4468], ["Si", 0.0, 0.3333, 0.4468], ["C", 1.0, 0.5, 0.4327], ["C", 0.1667, 0.8333, 0.4327], ["C", 0.0, 0.0, 0.4327], ["C", 0.1667, 0.3333, 0.4327], ["C", 0.3333, 0.6667, 0.4327], ["C", 0.3333, 0.1667, 0.4327], ["C", 0.5, 0.5, 0.4327], ["C", 0.6667, 0.8333, 0.4327], ["C", 0.5, 1.0, 0.4327], ["C", 0.6667, 0.3333, 0.4327], ["C", 0.8333, 0.6667, 0.4327], ["C", 0.8333, 0.1667, 0.4327], ["Si", 1.0, 0.5, 0.3901], ["Si", 0.1667, 0.8333, 0.3901], ["Si", 0.0, 0.0, 0.3901], ["Si", 0.1667, 0.3333, 0.3901], ["Si", 0.3333, 0.6667, 0.3901], ["Si", 0.3333, 0.1667, 0.3901], ["Si", 0.5, 0.5, 0.3901], ["Si", 0.6667, 0.8333, 0.3901], ["Si", 0.5, 1.0, 0.3901], ["Si", 0.6667, 0.3333, 0.3901], ["Si", 0.8333, 0.6667, 0.3901], ["Si", 0.8333, 0.1667, 0.3901], ["C", 0.1667, 0.6667, 0.3759], ["C", 0.3333, 0.0, 0.3759], ["C", 0.1667, 0.1667, 0.3759], ["C", 0.3333, 0.5, 0.3759], ["C", 0.5, 0.8333, 0.3759], ["C", 0.5, 0.3333, 0.3759], ["C", 0.6667, 0.6667, 0.3759], ["C", 0.8333, 0.0, 0.3759], ["C", 0.6667, 0.1667, 0.3759], ["C", 0.8333, 0.5, 0.3759], ["C", 0.0, 0.8333, 0.3759], ["C", 0.0, 0.3333, 0.3759], ["H", 0.1667, 0.6667, 0.3518], ["H", 0.3333, 0.0, 0.3518], ["H", 0.1667, 0.1667, 0.3518], ["H", 0.3333, 0.5, 0.3518], ["H", 0.5, 0.8333, 0.3518], ["H", 0.5, 0.3333, 0.3518], ["H", 0.6667, 0.6667, 0.3518], ["H", 0.8333, 0.0, 0.3518], ["H", 0.6667, 0.1667, 0.3518], ["H", 0.8333, 0.5, 0.3518], ["H", 0.0, 0.8333, 0.3518], ["H", 0.0, 0.3333, 0.3518], ["Si", 0.0029, 0.4972, 0.9987], ["Si", 0.1679, 0.8377, 0.9984], ["Si", 0.9982, 0.9982, 0.0004], ["Si", 0.1671, 0.332, 0.9999], ["Si", 0.3322, 0.6655, 0.0002], ["Si", 0.3316, 0.1672, 0.0003], ["Si", 0.4987, 0.4998, 0.0009], ["Si", 0.6634, 0.8304, 0.0005], ["Si", 0.5023, 0.0057, 0.9979], ["Si", 0.6674, 0.3362, 0.0033], ["Si", 0.8296, 0.6605, 0.9991], ["Si", 0.8328, 0.1642, 0.0004], ["C", 0.1667, 0.6688, 0.0128], ["C", 0.3351, 0.0016, 0.0133], ["C", 0.165, 0.1654, 0.0145], ["C", 0.3323, 0.4996, 0.0148], ["C", 0.4986, 0.8351, 0.0129], ["C", 0.4984, 0.3333, 0.0148], ["C", 0.6661, 0.6661, 0.0142], ["C", 0.8311, 0.998, 0.0141], ["C", 0.6683, 0.1675, 0.0145], ["C", 0.8372, 0.5003, 0.0145], ["C", 0.9979, 0.8304, 0.0131], ["C", 0.9992, 0.3298, 0.0138], ["Si", 0.1664, 0.6674, 0.0559], ["Si", 0.3338, 0.0, 0.0561], ["Si", 0.1662, 0.1665, 0.0567], ["Si", 0.333, 0.4998, 0.0568], ["Si", 0.4993, 0.8337, 0.0561], ["Si", 0.499, 0.3331, 0.057], ["Si", 0.6666, 0.6666, 0.0566], ["Si", 0.8331, 0.9998, 0.0567], ["Si", 0.6671, 0.1664, 0.0569], ["Si", 0.835, 0.5006, 0.0567], ["Si", 0.9995, 0.8323, 0.0561], ["Si", 0.9995, 0.3324, 0.0564], ["C", 0.1667, 0.5, 0.0707], ["C", 0.3333, 0.8333, 0.0707], ["C", 0.1667, 1.0, 0.0707], ["C", 0.3333, 0.3333, 0.0707], ["C", 0.5, 0.6667, 0.0707], ["C", 0.5, 0.1667, 0.0707], ["C", 0.6667, 0.5, 0.0707], ["C", 0.8333, 0.8333, 0.0707], ["C", 0.6667, 1.0, 0.0707], ["C", 0.8333, 0.3333, 0.0707], ["C", 0.0, 0.6667, 0.0707], ["C", 0.0, 0.1667, 0.0707], ["Si", 0.1667, 0.5, 0.1133], ["Si", 0.3333, 0.8333, 0.1133], ["Si", 0.1667, 1.0, 0.1133], ["Si", 0.3333, 0.3333, 0.1133], ["Si", 0.5, 0.6667, 0.1133], ["Si", 0.5, 0.1667, 0.1133], ["Si", 0.6667, 0.5, 0.1133], ["Si", 0.8333, 0.8333, 0.1133], ["Si", 0.6667, 1.0, 0.1133], ["Si", 0.8333, 0.3333, 0.1133], ["Si", 0.0, 0.6667, 0.1133], ["Si", 0.0, 0.1667, 0.1133], ["C", 0.1667, 0.6667, 0.1275], ["C", 0.3333, 0.0, 0.1275], ["C", 0.1667, 0.1667, 0.1275], ["C", 0.3333, 0.5, 0.1275], ["C", 0.5, 0.8333, 0.1275], ["C", 0.5, 0.3333, 0.1275], ["C", 0.6667, 0.6667, 0.1275], ["C", 0.8333, 0.0, 0.1275], ["C", 0.6667, 0.1667, 0.1275], ["C", 0.8333, 0.5, 0.1275], ["C", 0.0, 0.8333, 0.1275], ["C", 0.0, 0.3333, 0.1275], ["Si", 0.1667, 0.6667, 0.17], ["Si", 0.3333, 0.0, 0.17], ["Si", 0.1667, 0.1667, 0.17], ["Si", 0.3333, 0.5, 0.17], ["Si", 0.5, 0.8333, 0.17], ["Si", 0.5, 0.3333, 0.17], ["Si", 0.6667, 0.6667, 0.17], ["Si", 0.8333, 0.0, 0.17], ["Si", 0.6667, 0.1667, 0.17], ["Si", 0.8333, 0.5, 0.17], ["Si", 0.0, 0.8333, 0.17], ["Si", 0.0, 0.3333, 0.17], ["C", 1.0, 0.5, 0.1841], ["C", 0.1667, 0.8333, 0.1841], ["C", 0.0, 0.0, 0.1841], ["C", 0.1667, 0.3333, 0.1841], ["C", 0.3333, 0.6667, 0.1841], ["C", 0.3333, 0.1667, 0.1841], ["C", 0.5, 0.5, 0.1841], ["C", 0.6667, 0.8333, 0.1841], ["C", 0.5, 1.0, 0.1841], ["C", 0.6667, 0.3333, 0.1841], ["C", 0.8333, 0.6667, 0.1841], ["C", 0.8333, 0.1667, 0.1841], ["Si", 1.0, 0.5, 0.2267], ["Si", 0.1667, 0.8333, 0.2267], ["Si", 0.0, 0.0, 0.2267], ["Si", 0.1667, 0.3333, 0.2267], ["Si", 0.3333, 0.6667, 0.2267], ["Si", 0.3333, 0.1667, 0.2267], ["Si", 0.5, 0.5, 0.2267], ["Si", 0.6667, 0.8333, 0.2267], ["Si", 0.5, 1.0, 0.2267], ["Si", 0.6667, 0.3333, 0.2267], ["Si", 0.8333, 0.6667, 0.2267], ["Si", 0.8333, 0.1667, 0.2267], ["C", 0.1667, 0.6667, 0.2409], ["C", 0.3333, 0.0, 0.2409], ["C", 0.1667, 0.1667, 0.2409], ["C", 0.3333, 0.5, 0.2409], ["C", 0.5, 0.8333, 0.2409], ["C", 0.5, 0.3333, 0.2409], ["C", 0.6667, 0.6667, 0.2409], ["C", 0.8333, 0.0, 0.2409], ["C", 0.6667, 0.1667, 0.2409], ["C", 0.8333, 0.5, 0.2409], ["C", 0.0, 0.8333, 0.2409], ["C", 0.0, 0.3333, 0.2409], ["H", 0.1667, 0.6667, 0.265], ["H", 0.3333, 0.0, 0.265], ["H", 0.1667, 0.1667, 0.265], ["H", 0.3333, 0.5, 0.265], ["H", 0.5, 0.8333, 0.265], ["H", 0.5, 0.3333, 0.265], ["H", 0.6667, 0.6667, 0.265], ["H", 0.8333, 0.0, 0.265], ["H", 0.6667, 0.1667, 0.265], ["H", 0.8333, 0.5, 0.265], ["H", 0.0, 0.8333, 0.265], ["H", 0.0, 0.3333, 0.265], ["Ta", 0.8583, 0.2312, 0.8415], ["O", 0.8235, 0.6632, 0.6504], ["O", 0.0264, 0.2834, 0.7682], ["O", 0.9735, 0.9984, 0.6556], ["O", 0.2331, 0.1282, 0.8477], ["Ta", 0.7023, 0.6416, 0.6823], ["O", 0.9867, 0.1768, 0.8233], ["O", 0.1743, 0.8671, 0.9618], ["O", 0.4375, 0.4101, 0.8169], ["O", 0.1818, 0.8981, 0.7619], ["Ta", 0.138, 0.0018, 0.9372], ["O", 0.2, 0.8792, 0.8223], ["O", 0.4718, 0.113, 0.7592], ["O", 0.5772, 0.3862, 0.7639], ["Ta", 0.7692, 0.8309, 0.7567], ["O", 0.6492, 0.6433, 0.9163], ["O", 0.1666, 0.6542, 0.7024], ["O", 0.4273, 0.8979, 0.7981], ["O", 0.2829, 0.707, 0.7586], ["N", 0.9276, 0.0375, 0.7464], ["O", 0.553, 0.4677, 0.7047], ["O", 0.4568, 0.8089, 0.7023], ["Ta", 0.4812, 0.6535, 0.9315], ["O", 0.1771, 0.3413, 0.9629], ["O", 0.6565, 0.7341, 0.7966], ["O", 0.8125, 0.1425, 0.9612], ["Ta", 0.3034, 0.822, 0.6828], ["Al", 0.8205, 0.9813, 0.9455], ["Ta", 0.8933, 0.5039, 0.8061], ["Ta", 0.9239, 0.457, 0.8915], ["O", 0.866, 0.4669, 0.7597], ["Ta", 0.691, 0.4825, 0.9315], ["O", 0.5258, 0.0371, 0.9615], ["Ta", 0.1273, 0.4704, 0.6825], ["O", 0.9079, 0.9139, 0.795], ["O", 0.9533, 0.8245, 0.8503], ["Al", 0.3386, 0.3262, 0.9358], ["N", 0.81, 0.14, 0.6534], ["Al", 0.8161, 0.9719, 0.6755], ["O", 0.7553, 0.0571, 0.7043], ["Al", 0.2758, 0.7401, 0.8983], ["O", 0.4979, 0.0013, 0.6552], ["O", 0.3105, 0.6681, 0.6538], ["Al", 0.1709, 0.491, 0.9417], ["O", 0.316, 0.171, 0.9635], ["Al", 0.3505, 0.2204, 0.8181], ["N", 0.1188, 0.5659, 0.9063], ["Ta", 0.0371, 0.1253, 0.7853], ["Ta", 0.6721, 0.1555, 0.6766], ["O", 0.6744, 0.0666, 0.8345], ["N", 0.8348, 0.5815, 0.898], ["O", 0.6702, 0.3067, 0.6533], ["O", 0.448, 0.7818, 0.9085], ["Al", 0.6795, 0.193, 0.9474], ["Ta", 0.8214, 0.7692, 0.8898], ["O", 0.9913, 0.337, 0.7089], ["Ta", 0.3982, 0.6723, 0.7356], ["O", 0.0214, 0.4852, 0.9629], ["O", 0.7026, 0.7407, 0.857], ["Al", 0.8042, 0.77, 0.8235], ["Ta", 0.3026, 0.0677, 0.7424], ["O", 0.8225, 0.5829, 0.7022], ["O", 0.3508, 0.2123, 0.6554], ["O", 0.2105, 0.1692, 0.9149], ["O", 0.4283, 0.5401, 0.7615], ["O", 0.3294, 0.6506, 0.963], ["O", 0.7758, 0.5906, 0.8109], ["O", 0.7464, 0.6475, 0.7518], ["O", 0.5155, 0.5156, 0.6538], ["O", 0.8914, 0.2504, 0.8826], ["N", 0.1925, 0.3534, 0.6583], ["O", 0.7882, 0.2935, 0.8048], ["N", 0.328, 0.4849, 0.9188], ["O", 0.3223, 0.979, 0.7066], ["O", 0.7535, 0.3257, 0.9182], ["O", 0.0826, 0.6298, 0.7989], ["N", 0.9883, 0.9992, 0.9614], ["O", 0.7034, 0.2721, 0.7138], ["O", 0.0409, 0.8855, 0.9024], ["Ta", 0.5585, 0.5263, 0.787], ["O", 0.0075, 0.4861, 0.6528], ["O", 0.2886, 0.2186, 0.7163], ["Ta", 0.3538, 0.3505, 0.6841], ["O", 0.309, 0.502, 0.7059], ["O", 0.8119, 0.9256, 0.9087], ["O", 0.8086, 0.6305, 0.963], ["Al", 0.2345, 0.8001, 0.7884], ["Ta", 0.5739, 0.0841, 0.7987], ["O", 0.6684, 0.3347, 0.9664], ["O", 0.7127, 0.104, 0.7656], ["O", 0.6644, 0.8344, 0.9631], ["Ta", 0.1607, 0.9344, 0.8575], ["O", 0.6781, 0.8196, 0.6537], ["O", 0.5071, 0.3526, 0.9191], ["O", 0.5931, 0.8144, 0.7483], ["N", 0.923, 0.4517, 0.8474], ["O", 0.7771, 0.8183, 0.7046], ["Ta", 0.8679, 0.1834, 0.7391], ["O", 0.1819, 0.8374, 0.6526], ["Ta", 0.7256, 0.446, 0.7335], ["O", 0.2331, 0.1638, 0.7833], ["O", 0.487, 0.1779, 0.8168], ["O", 0.4966, 0.4966, 0.964], ["O", 0.2738, 0.8849, 0.8825]]}, "definitions": "The barrier for holes is the channel's valence edge less the insulator's, and that for electrons is the insulator's conduction edge less the channel's. By our own rule, the glass's valence edge passes over one filled level for every 20 anions, which in oxides usually puts it 0.2 to 0.7 eV under the highest, and with nitrogen can put it further. Its conduction edge passes over up to as many empty levels that are spread over fewer than ten atoms.", "run_times": ["r²SCAN and HSE06 on the channel's crystal (8 atoms): 8 s on 16 vCPUs (Intel Xeon).", "melt, quench and vibrations of the glass with PET-MAD, 6 runs (102 atoms): 2,187 to 3,170 s each on 4 vCPUs (AMD EPYC).", "r²SCAN relaxation of the glass in the DFT code, 6 runs (102 atoms): 123 to 400 s each on 16 vCPUs (AMD EPYC, Intel Xeon).", "levels of the glass in the DFT code, once with HSE06 and twice with dielectric-dependent PBE0, 6 runs (102 atoms): 228 to 389 s each on 16 vCPUs (AMD EPYC, Intel Xeon).", "melt and quench of the insulator on the channel with PET-MAD, 10 runs (272 atoms): 1,093 to 1,656 s each on 16 vCPUs (AMD EPYC, Intel Xeon).", "r²SCAN relaxation of the stack in the DFT code, 10 runs (368 atoms): 179 to 360 s each on 16 vCPUs (AMD EPYC, Intel Xeon)."]}